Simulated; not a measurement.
{"formula": "CsNaHgF6", "space_group": "P312", "property": "refractive index and optical absorption", "method": {"name": "r²SCAN by independent particles, moved to HSE06's gap, without excitons, local fields, phonons or spin–orbit coupling", "program": "dft", "known_error": "We have no test on magnets, and in our tests on 54 other crystals with direct gaps over 1.2 eV, it missed the refractive index measured below the gap by 3% on average."}, "notes": ["Spin–orbit coupling, which is left out, narrows the band gap by an estimated 0.06 eV, and may move the onsets by as much.", "The onsets share the error of HSE06's gap. We have no test on such magnets, and in our tests on 44 magnetic insulators of 3d metals HSE06 missed the measured gap by 0.7 eV on average.", "The remaining notes are on the crystal's structure and ground state.", "The gap of a halide in r²SCAN is typically 25 to 35% too narrow, by our tests.", "r²SCAN can choose the wrong magnetic order, or give one to a crystal that really has none."], "caution": "Some of these results are doubtful; see the notes after them.", "values": {"refractive_index_at_long_wavelengths": 1.64, "electronic_permittivity": 2.69, "refractive_index_at_589_nm": 1.73, "refractive_index_at_589_nm_by_polarisation": {"across c": 1.74, "along c": 1.73}, "birefringence_at_long_wavelengths": 0.014, "birefringence_at_589_nm": 0.014, "abbe_number": null, "onset_of_direct_absorption_at_1_per_μm_eV": 2.63, "onset_above_band_gap_eV": 0.02, "onset_of_direct_absorption_at_10_per_μm_eV": 3.51, "direct_absorption_at_589_nm_per_μm": 0, "efficiency_of_an_ideal_solar_cell_0.5_μm_thick_by_direct_absorption_percent": 4.6}, "structure": {"cell": {"a": 5.86, "c": 6.39}, "sites": [["Cs", "1a", 0, 0, 0], ["Na", "1d", "1/3", "2/3", 0.5], ["Hg", "1f", "2/3", "1/3", 0.5], ["F", "6l", 0.3864, 0.0285, 0.6832]], "relaxed_in": "r²SCAN", "starting_structure": "a calculated one from the Alexandria database"}, "ground_state": {"method": "r²SCAN", "program": "dft", "energy_above_hull_meV_per_atom": 24, "magnetic_order": "antiferromagnetic", "kind_of_order_is_decided_in_this_method": false}, "notes_on_the_results": {"notes": ["Every transition is moved up by 1.33 eV, which makes the least direct gap 2.60 eV, as in HSE06. That is also its band gap.", "The transition across r²SCAN's least direct gap is forbidden or nearly so: its Kane energy 2|p|²/m is under 0.01 eV. The first transition at that point whose mean Kane energy is 1 eV or more lies 2.24 eV higher.", "The polarisations' onsets lie close together: their spread, from where one reaches 1 per μm to where all do, is 0.03 eV.", "Up to 10 eV, the mean ε₂, smoothed by 0.1 eV, has peaks of 4.6 at 3.8 eV, 9.8 at 4.9 eV and 1.1 at 9.6 eV.", "The mean index rises by 0.1263 from 656 to 486 nm, for an Abbe number of 5.8, which doesn't count, since the crystal absorbs at or near those wavelengths.", "Sunlight (AM1.5G) offers 5.0 mA/cm² above the band gap of 2.60 eV, of which a film 500 nm thick on a mirror, with no reflection at its front, absorbs 2.2. With only the radiative loss of a perfect absorber with that gap, a film's efficiency would be 4.6%. That is as uncertain as the absorption near the edge.", "The shift exceeds the gap that it corrects, so the strength of the absorption near the edge is uncertain. Where that absorption is strong, the index is uncertain too, even at long wavelengths. In a magnet one shift for all transitions is crude, and those within an ion's own shell, which colour many such crystals, are missing. If p, d or f levels of Hg form a band edge, spin–orbit coupling mixes them, which can brighten a weak or forbidden transition, though not one that parity forbids.", "The remaining notes are on the crystal's structure and ground state.", "The magnetic order is undecided, since the lowest states are too close to rank with confidence.", "The gap depends on the order: in r²SCAN and on the same k-points, another state, with a net moment of 2.0 μB per formula unit, has a gap that is 0.08 eV narrower."]}, "run_times": {"this_property": ["HSE06 single point with band energies (18 atoms, 32 k-points, bands at 3 k-points, spin-polarised): 1.8 min on 16 vCPUs (Intel Xeon).", "r²SCAN single point with independent-particle optics (18 atoms, 147 k-points, 153 bands, k·p interpolation between the k-points, spin-polarised): 52 s on 16 vCPUs (Intel Xeon).", "r²SCAN single point with independent-particle optics (18 atoms, 147 k-points, 1 k-point for the optics, 26 empty bands, spin-polarised): 58 s on 16 vCPUs (Intel Xeon).", "Together these used 59 vCPU-minutes."]}}